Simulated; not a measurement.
{"material": "amorphous Sb₃₄Te₃₉Se₂₇", "family": "infrared chalcogenide glasses", "design": {"base": "Sb", "second": "Se", "second_percent": 27, "third": "Te", "third_percent": 39, "fourth": null, "fourth_percent": 0}, "nominal_atomic_percent": {"Sb": 34.0, "Se": 27.0, "Te": 39.0}, "method": "One cell of this glass, which learned potentials quenched from the melt and DFT then relaxed. One cell's values scatter about the glass's. The melts were cooled under a load, which was chosen to bring six trial glasses near their measured densities. So fast a quench leaves more disorder than a real glass has, and the composition may really crystallise or unmix. VASP then calculated the cells in r²SCAN+rVV10 at one k-point, without spin. A cell counts as relaxed if no force is over 0.15 eV/Å. A learned potential proposes how the ions follow a strain or a field, and directions in which it slides are pinned. That can leave one cell's modulus a fifth too high. The moduli are Voigt's averages, an upper bound. Neighbours are counted within 0.4 Å of the sum of their covalent radii but not across four-membered rings, and their means are over the atoms. The mean bond length averages each kind of bond's median. The formation energy is from the elements' crystals and molecules, whose runs had their own cutoff and k-meshes, with no correction. The electrons' responses are plain r²SCAN's. The spectrum is of independent electrons on a finer mesh, with the empty bands raised by HSE06's shift. Tauc's line is fitted where α is 100,000 to 400,000 per cm. The index is at 1550 nm, from that spectrum alone. The index leaves out the defects' absorption, below the Tauc gap or under 0.25 eV in r²SCAN. A nearly gapless cell's index can be a fifth from the others'.", "check_against_measurements": {"summary": "Against measurements on chalcogenide films and glasses, this method's mean error, and its root-mean-square error in a change, were: density 3% low and 4% (32 cases, and 1 with no value); Young's modulus 14% low and 20% (32 cases); index 7% high and 11% (18 cases); dielectric constant κ 4% high and 24% (8 cases, and 2 with no value); Tauc gap 22% low and 29% (27 cases). Over amorphous materials of all sorts, they were 1% high and 2% for 50 bond lengths, and 1% high and 13% for 53 coordination numbers. Between like materials the Tauc gap did no better than predicting no change. There were too few cases to judge dielectric constant κ. No formation energy or thermal conductivity was compared.", "properties": {"density": {"bar": "met", "least_change_taken_as_resolved": "10%"}, "Young's modulus": {"bar": "missed, with an error in a change of 20%, against a bar of 13% and 44% for predicting no change", "least_change_taken_as_resolved": "22%"}, "refractive index": {"bar": "missed, with an error in a change of 11%, against a bar of 3.5% and 22% for predicting no change", "least_change_taken_as_resolved": "13%"}, "mean bond length": {"bar": "missed, with an error in a change of 2.7% among films, against a bar of 2% and 22% for predicting no change", "least_change_taken_as_resolved": "4%"}, "mean coordination number": {"bar": "missed, with an error in a change of 13% (15% among films), against a bar of 10% and 69% for predicting no change", "least_change_taken_as_resolved": "17%"}}, "failed": {"Tauc gap, between like materials": "an error in a change of 29%, against a bar of 9% and 24% for predicting no change"}}, "atoms_in_the_cell": {"Sb": 34, "Se": 27, "Te": 39}, "density_g_per_cm3": 5.552, "youngs_modulus_gpa": 21.387, "mean_coordination": 2.56, "mean_bond_length_angstrom": 2.775, "formation_energy_ev_per_atom": -0.077, "refractive_index": 4.092, "tauc_gap_ev": 0.985, "bulk_modulus_gpa": 16.585, "shear_modulus_gpa": 8.321, "electronic_dielectric_constant": 14.184, "hse06_gap_between_levels_at_gamma_ev": 1.083, "failures": [], "structure_from_the_learned_potential": {"cubic_cell_side_angstrom": 14.809, "positions_angstrom": {"Sb": [[7.176, 3.297, 1.648], [8.482, 8.475, 5.596], [14.119, 12.431, 3.742], [13.674, 5.519, 11.904], [12.536, 9.138, 10.285], [12.364, 9.265, 6.112], [5.986, 6.959, 3.088], [11.13, 8.147, 2.279], [5.131, 10.296, 7.978], [3.702, 2.644, 8.842], [3.393, 14.325, 12.34], [14.648, 8.965, 13.705], [2.499, 8.813, 1.682], [0.815, 5.298, 7.985], [3.189, 12.058, 2.986], [4.426, 6.538, 8.484], [14.683, 14.744, 6.916], [1.439, 9.651, 7.754], [6.489, 14.025, 8.026], [5.687, 8.279, 14.22], [11.522, 5.068, 8.667], [8.134, 14.8, 3.982], [9.142, 3.878, 5.379], [14.08, 2.905, 4.154], [2.13, 13.645, 8.463], [2.645, 4.379, 4.653], [14.343, 14.175, 12.809], [9.234, 4.61, 13.536], [0.291, 5.152, 1.009], [3.167, 2.283, 0.19], [7.655, 3.451, 9.078], [11.24, 12.069, 13.78], [10.831, 0.823, 8.166], [8.32, 11.347, 1.935]], "Se": [[0.176, 7.747, 11.306], [13.887, 12.288, 6.373], [13.532, 7.932, 8.034], [1.654, 2.918, 7.182], [11.912, 12.837, 11.383], [5.506, 12.252, 9.627], [5.904, 7.931, 5.535], [5.297, 4.175, 7.417], [13.236, 0.24, 9.057], [2.482, 7.889, 14.107], [8.669, 5.528, 1.049], [13.31, 6.667, 14.539], [3.428, 5.941, 2.481], [2.669, 5.232, 9.955], [4.728, 1.662, 13.005], [8.129, 2.005, 6.909], [1.659, 2.707, 2.859], [11.932, 9.571, 13.331], [13.938, 3.985, 9.682], [13.341, 13.07, 0.169], [5.147, 9.392, 1.914], [1.762, 14.53, 14.364], [0.178, 5.299, 4.873], [3.173, 11.342, 6.559], [8.836, 13.93, 1.663], [8.38, 8.533, 2.997], [1.738, 11.246, 1.024]], "Te": [[13.106, 2.045, 13.298], [11.163, 6.731, 11.183], [5.292, 1.049, 2.838], [11.032, 0.751, 14.57], [11.835, 3.087, 6.38], [10.401, 2.959, 10.238], [8.677, 6.089, 7.887], [10.615, 13.758, 5.435], [8.54, 8.674, 14.008], [9.671, 2.324, 3.038], [8.222, 8.344, 9.707], [6.631, 12.033, 4.196], [6.259, 4.077, 4.201], [6.853, 12.348, 13.36], [3.282, 9.15, 9.898], [6.76, 0.815, 10.285], [5.877, 7.012, 11.417], [8.158, 11.273, 6.387], [4.114, 0.403, 6.89], [12.371, 14.761, 3.575], [1.513, 14.198, 3.701], [5.03, 13.509, 1.359], [1.578, 0.788, 10.564], [10.254, 10.041, 8.624], [11.045, 10.931, 2.796], [11.531, 6.889, 4.815], [9.631, 14.016, 10.648], [1.185, 3.718, 13.471], [14.125, 8.229, 2.199], [8.581, 10.638, 11.999], [4.7, 10.674, 13.094], [8.602, 1.837, 13.673], [2.729, 7.164, 6.27], [0.106, 9.429, 4.592], [12.725, 3.906, 1.904], [1.016, 11.474, 12.066], [6.562, 4.533, 12.421], [14.752, 11.567, 9.537], [4.756, 4.869, 0.367]]}}, "structure_relaxed_by_dft": {"cubic_cell_side_angstrom": 14.984, "positions_angstrom": {"Sb": [[7.408, 3.227, 1.738], [8.236, 8.535, 5.622], [14.298, 12.517, 3.842], [13.717, 5.664, 12.076], [12.52, 9.233, 10.324], [12.535, 9.36, 6.231], [5.976, 6.934, 2.945], [11.137, 8.259, 2.433], [5.148, 10.406, 8.161], [3.659, 2.764, 8.99], [3.293, 14.565, 12.373], [14.45, 9.084, 13.966], [2.531, 8.986, 1.783], [0.727, 5.318, 8.023], [3.165, 12.226, 2.829], [4.378, 6.544, 8.535], [14.949, 14.903, 6.936], [1.462, 9.941, 7.953], [6.579, 14.201, 8.041], [5.576, 8.674, 13.849], [11.753, 5.057, 8.781], [8.044, 14.87, 4.202], [9.265, 3.929, 5.397], [14.683, 2.782, 4.024], [2.17, 13.903, 8.638], [2.819, 4.62, 4.67], [14.209, 13.953, 12.977], [9.654, 4.773, 14.018], [0.672, 5.695, 0.864], [3.202, 2.319, 14.879], [7.771, 3.68, 9.22], [11.232, 11.988, 14.011], [11.023, 0.87, 7.964], [8.43, 11.493, 1.948]], "Se": [[0.023, 7.903, 11.521], [14.296, 12.393, 6.466], [13.651, 8.048, 8.206], [1.695, 2.969, 7.264], [12.152, 12.738, 11.676], [5.6, 12.457, 9.679], [5.667, 8.119, 5.322], [5.272, 4.277, 7.491], [13.36, 0.19, 8.966], [2.075, 7.691, 14.573], [9.014, 5.401, 1.414], [13.412, 6.776, 14.818], [3.422, 6.072, 2.538], [2.523, 5.365, 9.993], [4.71, 1.752, 12.845], [8.22, 2.184, 7.011], [2.03, 2.686, 2.917], [11.772, 9.471, 13.682], [14.057, 4.052, 9.936], [13.528, 12.797, 0.193], [5.173, 9.317, 1.431], [1.855, 14.953, 14.493], [0.249, 5.245, 4.777], [3.222, 11.488, 6.704], [8.976, 14.093, 1.912], [8.423, 8.575, 3.044], [1.844, 11.336, 0.802]], "Te": [[13.517, 2.364, 14.569], [11.215, 6.825, 11.226], [5.421, 0.922, 2.999], [11.392, 0.58, 14.849], [12.075, 3.045, 6.448], [10.451, 3.155, 10.416], [8.779, 6.081, 7.892], [10.807, 13.909, 5.679], [8.317, 8.923, 13.784], [9.756, 2.135, 3.251], [8.171, 8.14, 9.81], [6.597, 12.065, 4.134], [6.409, 4.16, 4.223], [7.099, 12.798, 13.715], [3.271, 9.339, 10.086], [7.158, 0.608, 10.407], [6.119, 6.266, 11.071], [8.125, 11.32, 6.341], [4.207, 0.547, 7.052], [12.573, 14.822, 3.796], [1.436, 14.339, 3.504], [5.064, 13.726, 1.337], [1.461, 0.879, 10.621], [10.169, 10.005, 8.755], [11.121, 11.07, 2.902], [11.541, 7.043, 4.991], [9.653, 14.157, 10.867], [1.3, 4.032, 13.548], [14.223, 8.252, 2.361], [8.767, 11.528, 11.903], [4.907, 11.319, 13.029], [9.126, 1.95, 13.903], [2.557, 7.248, 6.429], [0.114, 9.325, 4.799], [13.107, 3.919, 1.858], [1.029, 11.779, 12.206], [6.914, 4.378, 12.997], [14.96, 11.886, 9.641], [5.237, 5.024, 0.201]]}}, "run_times": ["melt and quench on a learned NEP in LAMMPS, and an anneal on PET-MAD-S 1.6, 6 runs (100 atoms): 830 to 1,445 s each on 4 vCPUs (AMD EPYC, Intel Xeon).", "r²SCAN+rVV10 relaxation in VASP, 6 runs (100 atoms): 852 to 2,481 s each on 16 vCPUs (AMD EPYC, Intel Xeon).", "r²SCAN response to a field in VASP, with no result, 3 runs: 73 to 109 s each on 16 vCPUs (AMD EPYC, Intel Xeon).", "r²SCAN+rVV10 elastic constants in VASP, 6 runs (100 atoms): 946 to 1,851 s each on 16 vCPUs (AMD EPYC, Intel Xeon).", "HSE06 levels in VASP, 4 runs (100 atoms): 194 to 401 s each on 16 vCPUs (AMD EPYC, Intel Xeon).", "r²SCAN optical spectrum in VASP, 4 runs (100 atoms): 566 to 956 s each on 16 vCPUs (AMD EPYC).", "r²SCAN response to a field in VASP (100 atoms): 3,310 s on 16 vCPUs (AMD EPYC).", "r²SCAN+rVV10 force constants in VASP (100 atoms): 1,406 s on 16 vCPUs (AMD EPYC)."]}